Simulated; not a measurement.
{"property": "capture of carriers at a defect's level", "host": "wurtzite GaN", "formula": "GaN", "space_group": "P6_3mc", "defect": "Li on a site of Ga next to Sc on a site of Ga", "symbol": "Li_Ga–Sc_Ga", "level": "(+1/0)", "series": ["Capture at the levels of Li_Ga–Sc_Ga in wurtzite GaN", "Capture at the (+1/0) level of Li_Ga in wurtzite GaN, alone and with a neighbouring defect", "Capture at the (+1/0) level of Sc_Ga in wurtzite GaN, alone and with a neighbouring defect"], "method": "Every value is calculated by DFT, and not measured, in our plane-wave PAW DFT code. Each is under its method's name: the screened hybrid HSE06; DD-r²SCAN, which is r²SCAN with a share of 1/ε∞ = 0.184 of unscreened exact exchange; the middle-range hybrid HISS; or plain r²SCAN, whose gap is too narrow. The cell has 156 sites, on r²SCAN's lattice, with one mean-value k-point and smooth cutoffs centred on 480 eV (HSE06 and HISS) and 510 eV (DD-r²SCAN and r²SCAN). Each charge's start came from a search of many sites, shapes and spins in r²SCAN and HSE06, on an earlier build. HSE06 relaxed those starts. To find two states that a downhill path joins, one charge's structure is then given the other charge and relaxed. Each method relaxed both states at those spins, and followed each along the line through the minima, with closed shells kept unpolarised. Lower electronic states were searched for at both minima's structures, and not at the other points. The points take a looser SCF tolerance than the default, which moved a test's energy by under 0.2 meV. Where the carrier leaves its orbital on the defect, the difference of the two curves is extended as a straight line. Levels have Kumagai and Oba's correction (Phys. Rev. B 89, 195205), and count from that method's own band edges. The ions beyond the cell are added, as a second vibration that a point charge displaces, to the relaxation energies, Huang–Rhys factors, light, barriers and cross-sections. Cross-sections follow Alkauskas, Yan and Van de Walle (Phys. Rev. B 90, 075202), on each method's anharmonic curves. All take HSE06's electron–phonon coupling with the bands within 26 meV of the edge, uncorrected for the cell's charge, and a point charge's Sommerfeld factor at HSE06's harmonic mean mass. That analysis is by our own code. There is no spin–orbit coupling, dispersion term, vibrational entropy or narrowing of the gap by vibrations.", "lab_check": {"result": "This kind missed most of the marks that were set before it was compared with measurements. Only its levels passed. The figures are HSE06's, mostly for Si, Ge and GaN, and no gate oxide or silicon nitride was checked.", "levels": "Passed in HSE06 and DD-r²SCAN, and missed in the other two. 55 of 57 were found, and missed by 0.13 eV on average (10% of the gap), and by up to 0.67. DD-r²SCAN's missed by 0.13, HISS's by 0.18 and r²SCAN's by 0.28. Differences within a host missed by 0.14 eV, which is 90% of their mean size, though those over 0.2 eV had the right sign in 93% of pairs. The only three in oxides (Ga₂O₃ and ZnO) were all about 0.4 eV too shallow (34 to 71% of their depth). HSE06's gaps of GaN and AlN are 8% too narrow, and the other hybrids' 5 to 16% too wide. Oxides' gaps may be further off.", "relaxation_energies": "Missed. 20 were too large by 0.17 eV on average (53% of the measured mean), as an offset and not a factor, and the other hybrids' were larger still. In GaN about 0.07 eV of that comes from how the measured ones are defined. Changes within a host were good to 28%, and those over 0.1 eV had the right sign in 96% of pairs. Ten phonon energies were 37% too low, largely as they leave out the ions beyond the cell.", "light": "Missed. All 16 energies were too low, by 0.45 eV on average (17%; DD-r²SCAN's missed by 12% and HISS's by 11%) and by up to 1.3 in ZnO, though changes over 0.2 eV within a host all had the right sign. Ten widths in GaN were within 11% on average, but their order was unreliable.", "cross_sections": "Missed badly. 30 of 44 got a value. The 16 that release under three times their relaxation energy were off by a median factor of 10, and by up to 10⁵. The other 14 were off by a median factor of about 6,000, and by up to 10¹⁰ or more, nearly all too low, as were all 7 at attractive centres.", "barriers": "Missed. The cross-sections' own had a value for only 11, which missed by 0.02 eV on average, or as much as their size. Of the 16 classical barriers on the curves, 8 were under 0.1 eV, and the rest were 0.12 to 2.3 eV. So a high barrier or a small cross-section here doesn't show that the real capture is slow."}, "known_error": "A random sample, of 69 levels of 25 defects, was repeated in HSE06 in a cell about twice as large, at one k-point. In gaps over 2 eV the levels moved by 0.3% of the gap on average, the relaxation energies by 1.5% of their mean and the barriers by 5% of theirs. In narrower gaps those were 1.3%, 7% and 27%, the last mostly in a few cases. Cross-sections typically moved under twofold, but at worst by over 10⁵ (in Ge). By the later, fuller set of those repeats, about one in nine distances between the minima, and one in seven Huang–Rhys factors, moved by 10% or more. Searching 26 crossings in all coordinates changed their barriers by about 20% of their mean, and lowered 5 by over 0.1 eV. In a small cell, VASP's HSE06 repeated 172 sums of the two relaxation energies to 0.3% of their mean in the wider gaps, and to 0.5% in the narrower. In one more it ended in another electronic state, and was 55% higher. A barrier that rests on an extended curve is rough. Searching 61 defects again, with three times the random moves, found a lower state at 7 of their 183 stable charges (4%).", "definitions": "Q is the mass-weighted distance along the straight line from the higher charge's minimum (x = 0) to the lower's (x = 1). A charge's relaxation energy is its energy at the other's structure above its own minimum. Its phonon energy is from the cell's curvature along Q about that minimum, and its Huang–Rhys factor counts the phonons in its relaxation. A barrier on the curves is the least classical energy at which the two states meet, with the carrier at its band's edge. Tunnelling or a crossing off the line can make a real activation energy far lower, and a repulsive centre's field adds to it. Marcus's is (released − λ)²/4λ, for the mean relaxation energy λ, where the two are within twofold. A capture is inverted if it releases more than the final charge's relaxation energy. Light's energies are vertical ones, between the level and that band's edge. They're given where they lie in the gap and both charges keep the carrier on the defect, and don't show that it glows. A width is at half height, for a Gaussian. It takes one vibration along the line for all those in the cell, and so is narrower than they would give wherever soft and stiff ones both take part. A cross-section is for direct capture by many phonons alone, into one final structure, and is the coefficient over √(3kT/m), with the density-of-states mass. It leaves out capture through excited or hydrogen-like states, other vibrations, Auger capture and light, so a real one can be far larger. The carrier is taken to be in its band, though many oxides trap holes by themselves. A host's atom between the sites, with an empty site beside it, has sometimes just swung aside by about 1 Å, with its bonds whole. A small v is a vacancy.", "notes_with_values_in_HSE06_unless_they_name_another_method": ["Some of these results are doubtful; see the notes after them."], "band_gap_eV": {"HSE06": 3.21, "DD-r²SCAN": 3.69, "HISS": 4.06, "r²SCAN": 2.36}, "level_above_valence_band_eV": {"HSE06": 0.05, "DD-r²SCAN": 0.32, "HISS": 0.42}, "distance_between_the_minima_u½Å": {"HSE06": 1.81, "DD-r²SCAN": 1.89, "HISS": 2.01}, "longest_move_of_an_atom_Å": {"HSE06": 0.16, "DD-r²SCAN": 0.16, "HISS": 0.19}, "part_of_each_relaxation_energy_from_ions_beyond_the_cell_eV": 0.14, "states": [{"charge": 1, "net_spin_μB": 3, "structure_in_HSE06": "One Li lies on a 4-fold site of Ga, with 4 N at 1.96 to 2.17 Å. One Sc lies on a 4-fold site of Ga, with 4 N at 2.03 to 2.08 Å. Those two atoms are 3.19 Å apart.", "relaxation_is_a_rough_one_from_an_extended_curve_in": "HSE06 and DD-r²SCAN", "relaxation_energy_eV": {"HSE06": 0.54, "DD-r²SCAN": 0.63, "HISS": 0.76}, "phonon_energy_meV": {"HSE06": 32, "DD-r²SCAN": 34, "HISS": 36}, "Huang_Rhys_factor": {"HSE06": 14.0, "DD-r²SCAN": 16.0, "HISS": 19.0}}, {"charge": 0, "net_spin_μB": 2, "structure_in_HSE06": "One Li lies on a 4-fold site of Ga, with 4 N at 1.93 to 2.22 Å. One Sc lies on a 4-fold site of Ga, with 4 N at 2.02 to 2.10 Å. Those two atoms are 3.00 Å apart.", "relaxation_energy_eV": {"HSE06": 0.61, "DD-r²SCAN": 0.71, "HISS": 0.88}, "phonon_energy_meV": {"HSE06": 39, "DD-r²SCAN": 40, "HISS": 42}, "Huang_Rhys_factor": {"HSE06": 14.0, "DD-r²SCAN": 16.0, "HISS": 19.0}}], "electron_capture": {"reaction": "Li_Ga–Sc_Ga(+1) + e⁻ → Li_Ga–Sc_Ga(0)", "centre": "attractive", "energy_released_eV": {"HSE06": 3.16, "DD-r²SCAN": 3.37, "HISS": 3.64}, "barrier_rests_on_an_extended_curve_in": "HSE06, DD-r²SCAN and HISS", "barrier_on_the_curves_eV": {"HSE06": "over 2.5", "DD-r²SCAN": "over 2.5"}, "Marcus's_barrier_eV": {"HSE06": "over 2.5", "DD-r²SCAN": "over 2.5", "HISS": 2.44}, "emitted_light_eV": {"HSE06": 2.55, "DD-r²SCAN": 2.66, "HISS": 2.76}, "its_width_at_0_K_eV": {"DD-r²SCAN": 0.38, "HISS": 0.47}, "doubts_on_the_cross_section": "In HSE06 the capture releases over three times its relaxation energy, where one vibration gives far too little, and other routes usually take over. The coupling along the line is very weak, as it is where symmetry forbids it, so other vibrations, or a band just past the edge, may carry the capture. The coupling was taken at a minimum beyond the stretch over which the curves follow one orbital, so it may be another orbital's. An attractive centre often captures much faster through its hydrogen-like states.", "direct_multiphonon_cross_section_at_300_K_cm²": {"HSE06": "under 1e-24", "DD-r²SCAN": "under 1e-24", "HISS": "under 1e-24"}, "in_HSE06": {"coupling_eV_per_u½Å": 0.0004, "coupling_taken_at": "Li_Ga–Sc_Ga(+1)", "Sommerfeld_factor_at_300_K": 7.4}}, "hole_capture": {"reaction": "Li_Ga–Sc_Ga(0) + h⁺ → Li_Ga–Sc_Ga(+1)", "centre": "neutral", "energy_released_eV": {"HSE06": 0.05, "DD-r²SCAN": 0.32, "HISS": 0.42}, "barrier_rests_on_an_extended_curve_in": "HSE06 and DD-r²SCAN", "barrier_on_the_curves_eV": {"DD-r²SCAN": 0.04, "HISS": 0.05}, "Marcus's_barrier_eV": {"HSE06": 0.12, "DD-r²SCAN": 0.04, "HISS": 0.05}, "absorbed_light_that_frees_the_carrier_eV": {"HSE06": 0.66, "DD-r²SCAN": 1.03, "HISS": 1.3}, "doubts_on_the_cross_section": "The coupling was taken at a minimum beyond the stretch over which the curves follow one orbital, so it may be another orbital's.", "direct_multiphonon_cross_section_at_300_K_cm²": {"HSE06": 8.1e-17, "DD-r²SCAN": 2.5e-15, "HISS": 2.2e-15}, "its_range_among_the_hybrids_in_decades": 1.5, "in_HSE06": {"coupling_eV_per_u½Å": 0.032, "coupling_taken_at": "Li_Ga–Sc_Ga(+1)", "Sommerfeld_factor_at_300_K": 1.0, "coefficient_at_300_K_cm³_per_s": 8.1e-10, "cross_section_cm²": {"150 K": 1.2e-17, "450 K": 1.9e-16}, "its_activation_energy_near_300_K_eV": 0.06}}, "agreement_between_methods": {"the_level_lies": {"in the gap's lower half": "HSE06, DD-r²SCAN and HISS"}, "the_lower_barrier_on_the_curves_is": {"the hole's": "HSE06, DD-r²SCAN and HISS"}, "the_electron's_capture_is": {"inverted": "HSE06, DD-r²SCAN and HISS"}, "the_hole's_capture_is": {"not inverted": "HSE06, DD-r²SCAN and HISS"}, "range_of_λ_among_the_hybrids_as_percent_of_its_mean": 35}, "atoms_in_HSE06": {"orbital_that_takes_the_carrier": "By Löwdin's projections at x = 0.5 and one k-point, which can make like atoms differ, it has 50% on N7 (mostly p) and 8% on N1 (mostly p), and 9% on the half of the atoms that is furthest from the defect.", "bonds_and_near_distances_that_change_most_Å_from_+1_to_0": ["N7–Li1 2.173 → 1.929", "N5–Li1 2.118 → 2.222", "N6–Li1 2.123 → 2.225", "Ga1–N7 1.982 → 1.911", "N7–Ga3 1.966 → 1.912", "Ga2–N7 1.966 → 1.912"], "columns": "atom | place at x = 0, in Å from the defect's middle | move to x = 1, in Å | moments at x = 0 and 1, in μB | Bader charges likewise", "nearest_atoms": ["Li1 | -0.80 0.46 -1.30 | 0.11 -0.06 0.09 | 0.07 0.04 | 0.88 0.87", "Sc1 | 0.80 -0.46 1.30 | -0.01 0.01 -0.04 | 0.01 0.01 | 1.95 1.95", "N1 | -0.87 0.50 0.66 | -0.03 0.02 0.05 | 0.15 0.09 | -1.73 -1.76", "N2 | 2.52 0.51 0.71 | 0.00 0.00 -0.01 | 0.00 0.00 | -1.74 -1.74", "N3 | 0.82 -2.43 0.71 | 0.00 0.00 -0.01 | 0.00 0.00 | -1.74 -1.74", "N4 | 0.82 -0.47 3.38 | 0.00 0.00 -0.02 | 0.00 0.00 | -1.73 -1.74", "N5 | -2.54 -0.58 -1.92 | -0.01 0.00 -0.01 | 0.67 0.68 | -1.33 -1.31", "N6 | -0.77 2.49 -1.92 | 0.00 0.01 -0.01 | 0.67 0.69 | -1.33 -1.30", "N7 | 1.02 -0.58 -1.89 | -0.12 0.07 0.05 | 0.68 0.03 | -1.33 -1.76", "Ga1 | 0.84 -0.48 -3.86 | 0.01 -0.01 0.11 | 0.03 0.00 | 1.69 1.68", "Ga2 | 2.51 0.49 -1.21 | -0.07 -0.06 -0.04 | 0.02 0.00 | 1.68 1.68", "Ga3 | 0.83 -2.42 -1.21 | 0.01 0.09 -0.04 | 0.02 0.00 | 1.69 1.68"]}, "curves_in_HSE06": {"columns": "x | Q in u½Å | the cell's energy in eV above its own minimum, of Li_Ga–Sc_Ga(+1) | of Li_Ga–Sc_Ga(0). Brackets mark a point that the curve leaves out, as one charge's electrons are changing their state there or before it, and a dash one that wasn't obtained.", "points": ["-2.47 | -4.47 | 2.579 | –", "-1.80 | -3.26 | 1.393 | –", "-1.18 | -2.13 | 0.601 | (1.233)", "-0.60 | -1.08 | 0.153 | (0.739)", "0.00 | 0.00 | 0.000 | (0.467)", "0.25 | 0.45 | 0.025 | 0.298", "0.50 | 0.90 | 0.094 | 0.140", "0.75 | 1.36 | (0.181) | 0.036", "1.00 | 1.81 | (0.232) | 0.000", "1.50 | 2.71 | (0.413) | 0.156", "1.96 | 3.55 | (0.871) | 0.621", "2.41 | 4.37 | – | 1.423", "2.87 | 5.19 | – | 2.628"]}, "host_crystal": {"primitive_cell_Å": ["3.1839 0.0000 0.0000", "-1.5920 2.7574 0.0000", "0.0000 0.0000 5.1846"], "supercell_matrix": [[3, -1, 1], [-2, -3, 2], [1, -2, -2]], "nearest_image_Å": 12.6, "means_over_directions_in_r²SCAN": {"optical_permittivity": 5.43, "static_permittivity": 9.95, "mean_longitudinal_optical_phonon_meV": 91}, "masses_of_one_band_and_valley_in_HSE06": {"electron": {"density_of_states": 0.2, "harmonic_mean": 0.2}, "hole": {"density_of_states": 1.4, "harmonic_mean": 0.51}}}, "notes_on_the_results": {"notes_with_values_in_HSE06_unless_they_name_another_method": ["The search for starts, in HSE06 or r²SCAN, met a state well under its own lowest Li_Ga–Sc_Ga(+1), at this charge or another, in which the host had rearranged further or another defect had formed. That state wasn't taken as a start.", "In the search for starts Li_Ga–Sc_Ga(+1) had another spin within 0.1 eV, so its spin is undecided.", "In the search for starts Li_Ga–Sc_Ga(0) had another spin within 0.1 eV, so its spin is undecided.", "In HSE06 the carrier changes its orbital on the defect between the minima. The curves keep to one orbital, so barriers beyond that change are less sure.", "In DD-r²SCAN the curves leave out one or more points at or between the minima, from where the energy or slope breaks from their trend, so barriers beyond that are less sure.", "In r²SCAN a carrier spread over the cell on relaxing, so there are no values."]}, "run_times": ["HSE06 relaxation and search for lower electronic states in our DFT code, 3 runs (156 atoms): 30 to 38 s each on one H100.", "HSE06 in our DFT code: both charges' relaxations, the points of both curves, and the searches for lower electronic states (156 atoms): 226 s on one H100.", "HSE06 relaxation of the perfect supercell, and band edges in the primitive cell, in our DFT code (156 atoms): 19 s on one H200.", "HSE06 electron–phonon couplings with the band edges in our DFT code (156 atoms): 86 s on one H100.", "DD-r²SCAN in our DFT code: both charges' relaxations, the points of both curves, and the searches for lower electronic states (156 atoms): 280 s on one H100.", "DD-r²SCAN relaxation of the perfect supercell, and band edges in the primitive cell, in our DFT code (156 atoms): 17 s on one H200.", "HISS in our DFT code: both charges' relaxations, the points of both curves, and the searches for lower electronic states (156 atoms): 284 s on one H100.", "HISS relaxation of the perfect supercell, and band edges in the primitive cell, in our DFT code (156 atoms): 28 s on one H200.", "r²SCAN in our DFT code: both charges' relaxations, the points of both curves, and the searches for lower electronic states (156 atoms): 1,154 s on 32 vCPUs (AMD EPYC 9755).", "r²SCAN relaxation of the perfect supercell, and band edges in the primitive cell, in our DFT code (156 atoms): 12 s on one H200."]}